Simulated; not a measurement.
{"formula": "CaMoO4", "space_group": "I4_1/a", "property": "the elastic constants, and the bulk, shear and Young's moduli", "method": {"name": "small strains, starting from the crystal as relaxed in r²SCAN+D4", "program": "our DFT code", "run_in": "r²SCAN+D4", "as_run": ["Our DFT code strained the relaxed crystal, in r²SCAN+D4."], "in_general": "The cell is strained slightly along each independent direction, its atoms are relaxed, and the elastic constants are read from the stresses, in the ground state's own method and magnetic order. The moduli are Hill's means for a dense polycrystal at 0 K. They say how a perfect crystal gives at first, and nothing of when it yields or breaks. Our DFT code, VASP or ABINIT gives the forces and stresses, and our own scripts fit the constants to them. Outside our DFT code they also relax the atoms, and they correct VASP's stress for its cutoff."}, "notes": ["Our DFT code strained the relaxed crystal, in r²SCAN+D4."], "values": {"bulk_modulus_in_GPa": 87, "shear_modulus_in_GPa": 42, "Young's_modulus_in_GPa": 109}, "structure": {"origin_choice": 2, "cell": {"a": 5.208, "c": 11.332}, "sites": [["Ca", "4a", 0, 0.25, 0.125], ["Mo", "4b", 0, 0.25, 0.625], ["O", "16f", 0.1519, 0.0072, 0.71]], "relaxed_in": "r²SCAN+D4", "starting_structure": "a measured one from the Crystallography Open Database"}, "notes_on_the_results": {"notes": ["Elastic constants in GPa (atoms relaxed under strains of about 1%, x along a and y in the plane of a and b): C₁₁ = 157, C₁₂ = 68.2, C₁₃ = 51.1, C₃₃ = 136, C₄₄ = 38.5, C₆₆ = 47.8, C₁₆ = −16.2.", "A polycrystal, by Hill's mean: bulk modulus 87.3 GPa, shear modulus 42.3 GPa, Young's modulus 109 GPa, Poisson's ratio 0.29.", "A scan of these strained cells with the program dftd4 found no sharp step in D4."]}, "run_times": {"this_calculation": ["Our DFT code, r²SCAN+D4 relaxation in a fixed cell for the elastic constants, 4 runs (12 atoms, 128 k-points): from 12 s (5 steps) to 95 s (6 steps) on 16 vCPUs (Intel Xeon), summing to 2.9 min.", "Our DFT code, r²SCAN+D4 relaxation in a fixed cell for the elastic constants (12 atoms, 128 k-points, 2 steps): 40 s on 4 vCPUs (Intel Xeon).", "dftd4, D4 dispersion coefficients under strain (12 atoms): 1 s on 4 vCPUs (AMD EPYC).", "Together these used 49 vCPU-minutes."]}}